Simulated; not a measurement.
{"formula": "Y(SO4)(OH)", "space_group": "P2_1/c", "property": "orbital make-up of the electronic states", "method": {"name": "r²SCAN, with Löwdin's projections of the states", "program": "our DFT code", "known_error": "In our tests on 61 crystals, our DFT code and VASP agreed within 0.05 eV on a centre and 1 point on a share nine times in ten, but another choice of orbitals often changes a share by 10 to 60% of itself, and typically moves a centre by 0.1 eV, or by 0.3 for an early metal's d and 0.7 for a metal's p."}, "notes": ["Our DFT code projects the states on free atoms' orbitals, made orthogonal by Löwdin's method, and our own script averages over energy, so counts and shares are approximate.", "A shell's centre is the mean energy of the middle 80% of its filled states, over all its element's atoms, and its marks are the means around their 10% and 90% points. Its count includes its share of the bonds, so a formally empty shell has one too.", "What a shell has below the lowest energy that is counted, as in the 2s bands of N, O and F, is left out, so its count can be short.", "Energies are from the valence-band top, and states are counted down to −12 eV. A shell may have gaps between its marks, so its centre is a mean and needn't be a level. Weight in a distant band can pull a mark far out, and the centre too.", "The shares of the highest filled and the lowest empty state are means over any states that are degenerate with them. Those within 0.3 eV can differ, since a flatter band nearby can outweigh that state.", "The rest of the states lies in shells that aren't named, such as most elements' outer s, or in no orbital, as between the atoms. Most metals' empty p shells aren't projected on, so their neighbours' counts and shares take in part of that weight.", "The d shell of Y is wide enough to take in part of the neighbours' states, so its weight in the filled states can be too high.", "The remaining notes are on the crystal's structure and ground state.", "The gap in r²SCAN is typically 20 to 30% too narrow, by our tests."], "structure": {"cell": {"a": 7.966, "b": 10.943, "c": 10.993, "beta": 132.37}, "sites": [["Y", "4e", 0.2118, 0.0622, 0.3726], ["Y", "4e", 0.2787, 0.575, 0.5904], ["H", "4e", 0.0446, 0.1189, 0.8803], ["H", "4e", 0.4493, 0.5873, 0.1427], ["S", "4e", 0.1339, 0.1704, 0.6349], ["S", "4e", 0.4104, 0.6914, 0.3666], ["O", "4e", 0.0298, 0.5446, 0.6301], ["O", "4e", 0.0484, 0.5948, 0.902], ["O", "4e", 0.0977, 0.2004, 0.1576], ["O", "4e", 0.1243, 0.171, 0.4966], ["O", "4e", 0.2318, 0.6278, 0.3513], ["O", "4e", 0.3186, 0.7389, 0.2059], ["O", "4e", 0.3546, 0.1248, 0.7833], ["O", "4e", 0.4057, 0.1052, 0.072], ["O", "4e", 0.4857, 0.0124, 0.3572], ["O", "4e", 0.4956, 0.7059, 0.9815]], "relaxed_in": "r²SCAN", "starting_structure": "a measured one from the Crystallography Open Database"}, "values": {"filled_shells": {"Y 4d": {"electrons_per_atom": 1.1, "centre_eV": -3.58, "lower_mark_eV": -7.4, "upper_mark_eV": -1.0}, "H 1s": {"electrons_per_atom": 0.3, "centre_eV": -5.11, "lower_mark_eV": -6.3, "upper_mark_eV": -3.8}, "S 3p": {"electrons_per_atom": 1.2, "centre_eV": -6.2, "lower_mark_eV": -6.7, "upper_mark_eV": -3.8}, "O 2p": {"electrons_per_atom": 4.9, "centre_eV": -2.73, "lower_mark_eV": -6.6, "upper_mark_eV": -0.4}}, "shares_within_0.3_eV_of_the_valence_band_top_percent": {"O 2p": 98, "Y 4d": 1, "the rest": 1}, "shares_within_0.3_eV_of_the_conduction_band_bottom_percent": {"Y 4d": 83, "O 2p": 5, "S 3p": 3, "H 1s": 2, "the rest": 8}, "shares_of_the_highest_filled_state_percent": {"O 2p": 98, "Y 4d": 1, "the rest": 1}, "shares_of_the_lowest_empty_state_percent": {"Y 4d": 77, "O 2p": 5, "S 3p": 4, "H 1s": 4, "the rest": 10}}, "ground_state": {"method": "r²SCAN", "program": "our DFT code", "energy_above_hull_meV_per_atom": 0, "magnetic_order": "none"}, "run_times": {"this_property": ["Our DFT code, r²SCAN single point with density of states (64 atoms, 36 k-points, 245-point k-mesh for the density of states): 2.1 min on 16 vCPUs (AMD EPYC)."]}}